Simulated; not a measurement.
{"formula": "Ba3Pd3In", "space_group": "Cmcm", "property": "surface energy and work function", "of": {"face": "(0 0 1)", "terminations": ["BaPd, with Ba at 2.18 Å beneath it as cut", "Ba, with Pd at 0.32 Å beneath it as cut"]}, "method": {"name": "r²SCAN on a slab", "program": "dft", "known_error": "In our r²SCAN tests, work functions were 0.2 eV too low on average and up to 0.7 (37 faces of 16 crystals), and five elements' mean surface energies within 21% of measurement; compounds' are untested."}, "notes": ["The surface stress is rough: in our test on one face of a metal, it went from 0.8 to 1.9 N/m with the mesh and the thickness.", "The cut breaks 14.7 Ba–Pd (3.34 to 3.48 Å), 11.0 Ba–Ba (3.94 to 4.11 Å), 3.7 Ba–In (3.78 Å) and 3.7 Pd–Pd (2.89 Å) bonds per nm², for the two new faces together.", "The slab's two sides differ, so its energy and stress are their means, and any pair of numbers is in the order of the terminations.", "The slab is bare and stoichiometric. A learned potential (PET-OMat) chose its cut and starting positions, from which r²SCAN relaxed it, with its middle held. A reconstruction may have been missed, and no other thickness was tried."], "structure": {"cell": {"a": 4.603, "b": 11.81, "c": 15.117}, "sites": [["Ba", "4c", 0, 0.0056, 0.25], ["Ba", "8f", 0, 0.2833, 0.106], ["Pd", "4c", 0, 0.6923, 0.25], ["Pd", "8f", 0, 0.4307, 0.585], ["In", "4a", 0, 0, 0]], "relaxed_in": "r²SCAN", "starting_structure": "a calculated one from the Alexandria database", "slab": {"atoms": 14, "thickness_A": 15.1, "surface_cell": {"a": 4.6, "b": 6.34, "gamma": 68.7}}}, "values": {"mean_surface_energy_J_per_m2": 0.49, "work_function_eV": [2.55, 2.11], "mean_tensile_surface_stress_averaged_over_directions_N_per_m": 0.5, "outer_atoms_move_out_from_slab_middle_A": [{"Ba": 0.14, "Pd": -0.4}, {"Ba": 0.15}]}, "ground_state": {"method": "r²SCAN", "program": "dft", "energy_above_hull_meV_per_atom": 36, "magnetic_order": "none"}, "notes_on_the_results": {"notes": ["Another cut of this face gives 0.61 J/m²."]}, "run_times": {"this_property": ["The learned potential PET-OMat, first guess at the structure, which DFT may not use (14 atoms): 9 s on 4 vCPUs (AMD EPYC).", "The learned potential PET-OMat, screening and relaxations of candidate slabs, 3 runs (at most 112 atoms): from 55 s (1 face) to 7.5 min (14 faces) on 16 vCPUs (AMD EPYC), summing to 9.4 min.", "r²SCAN relaxation in a fixed cell, 4 runs (cell with vacuum): from 22 s (14 atoms, 64 k-points, 4 steps) to 2.9 min (70 atoms, 12 k-points, 6 steps) on 16 vCPUs, summing to 5.8 min.", "r²SCAN single point, 8 runs: from 30 s (14 atoms, 144 k-points, cell with vacuum) to 1.7 min (14 atoms, 580 k-points) on 16 vCPUs, summing to 6.9 min.", "Together these used 5.9 vCPU-hours.", "These runs were for 4 cuts of its faces together."]}}